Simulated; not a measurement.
{"formula": "AuRh(SO4)2", "space_group": "C2/m", "property": "effective masses", "method": {"name": "r²SCAN without spin–orbit coupling or phonons, as the bare bands' conductivity masses, averaged over each edge's carriers at 300 K", "program": "The DFT code and BoltzTraP2 26.3.1", "known_error": "We have no test on the edges of a gap that may lie between d levels, whose masses depend strongly on the functional."}, "notes": ["A carrier's mass is the harmonic mean over directions.", "The distance to the next band is the least at one k-point, among the states within 0.1 eV of the edge.", "Spin–orbit coupling on its heavy atoms can change the masses markedly.", "Coordinates of k are in the reciprocal axes of the conventional cell.", "The remaining notes are on the crystal's structure and ground state.", "In our tests on compounds of Rh, Ir, Pd, Pt or Au with oxygen or a halogen, the gap in r²SCAN was typically 30 to 50% narrower than HSE06's, which may itself be too wide.", "With spin–orbit coupling a gap in r²SCAN is usually too narrow, so it needn't be nearer the real one than the gap without."], "caution": "Some of these results are doubtful; see the notes after them.", "values": {"electron_mass_mₑ": 1.4, "electron_masses_by_direction_mₑ": {"along b": 0.73, "at 3° from [101]": 1.4, "at 3° from [10−1]": 20}, "electron_density_of_states_mass_mₑ": 4.3, "effective_density_of_conduction_states_at_300_K_per_cm3": 2.2e+20, "conduction_bottom_at": "zone-boundary point k = (0.5, 0.5, 0)", "distance_to_the_next_conduction_band_eV": 0.45, "hole_mass_mₑ": 2.6, "hole_masses_by_direction_mₑ": {"along b": 1.4, "at 2° from c": 2.3, "at 2° from the normal to the bc plane": 47}, "hole_density_of_states_mass_mₑ": 6.1, "effective_density_of_valence_states_at_300_K_per_cm3": 3.8e+20, "valence_top_at": "near k = (0, 0.53, 0)", "distance_to_the_next_valence_band_eV": 0.26}, "structure": {"cell": {"a": 8.079, "b": 5.206, "c": 8.03, "beta": 98.53}, "sites": [["Au", "2a", 0, 0, 0], ["Rh", "2c", 0, 0, 0.5], ["S", "4i", 0.3324, 0, 0.3069], ["O", "4i", 0.2349, 0, 0.1384], ["O", "4i", 0.2383, 0, 0.4507], ["O", "8j", 0.0578, 0.268, 0.6831]], "relaxed_in": "r²SCAN", "starting_structure": "a calculated one from the Alexandria database"}, "ground_state": {"method": "r²SCAN", "program": "dft", "energy_above_hull_meV_per_atom": 67, "magnetic_order": "none"}, "notes_on_the_results": {"notes": ["The valence band comes within 0.02 eV of its top at the zone-boundary point k = (0.5, 0.5, 0) too.", "HSE06 puts the valence top near k = (0.09, 0.53, −0.03), so the holes' masses may differ from these.", "The gap of these bands, 1.36 eV, is well under HSE06's with spin–orbit coupling, 2.35, but HSE06 can overstate the gaps of such compounds, so either may be the nearer."]}, "run_times": {"this_property": ["r²SCAN single point with band energies, 2 runs (12 atoms, 64 k-points): 10 s (bands at 1 k-point) and 15 s (bands at 86 k-points) on 4 vCPUs (AMD EPYC).", "r²SCAN single point with band energies, 4 runs (12 atoms, 64 k-points): from 12 s (bands at 320 k-points) to 18 s (bands at 266 k-points) on 16 vCPUs (AMD EPYC), summing to 59 s.", "BoltzTraP2, band interpolation and Boltzmann transport (12 atoms, 4 bands, 603 irreducible k-points): 7 s on 4 vCPUs (Intel Xeon).", "Together these used 18 vCPU-minutes."]}}